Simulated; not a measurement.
{"formula": "CoBe2", "space_group": "Cmcm", "property": "orbital make-up of the electronic states", "method": {"name": "r²SCAN, with Löwdin's projections of the states", "program": "our DFT code", "known_error": "In our tests on 61 crystals, our DFT code and VASP agreed within 0.05 eV on a centre and 1 point on a share nine times in ten, but another choice of orbitals often changes a share by 10 to 60% of itself, and typically moves a centre by 0.1 eV, or by 0.3 for an early metal's d and 0.7 for a metal's p."}, "notes": ["Our DFT code projects the states on free atoms' orbitals, made orthogonal by Löwdin's method, and our own script averages over energy, so counts and shares are approximate.", "A shell's centre is the mean energy of the middle 80% of its filled states, over all its element's atoms, and its marks are the means around their 10% and 90% points. Its count includes its share of the bonds, so a formally empty shell has one too.", "Energies are from the Fermi level, and states are counted down to −12 eV. A shell may have gaps between its marks, so its centre is a mean and needn't be a level. Weight in a distant band can pull a mark far out, and the centre too.", "Densities of states are of both spins, and are converged to about 5%, except beside narrow peaks and in dips. Those at the Fermi level are averaged over about 0.1 eV, so beside a steep edge they take in its tail.", "The rest of the states lies in shells that aren't named, such as most elements' outer s, or in no orbital, as between the atoms. Most metals' empty p shells aren't projected on, so their neighbours' counts and shares take in part of that weight.", "The remaining notes are on the crystal's structure and ground state.", "r²SCAN puts the magnetic metals Cr, Fe and Co too low in energy beside many of their compounds, so one that has been made can seem unstable, most of all where that element is among its competing phases."], "values": {"filled_shells": {"Co 3d": {"electrons_per_atom": 7.9, "centre_eV": -1.63, "lower_mark_eV": -3.7, "upper_mark_eV": -0.5}}, "states_at_the_fermi_level_per_eV_per_atom": 0.3, "mean_states_per_eV_per_atom_in_ranges_from_the_fermi_level": {"−1.5 to 0 eV": 1.08, "−0.3 to 0 eV": 0.39, "0 to 0.3 eV": 0.25, "0 to 1.5 eV": 0.24}, "shares_at_the_fermi_level_percent": {"Co 3d": 66, "the rest": 34}, "states_at_the_fermi_level_per_eV_per_atom_of_its_element": {"Co 3d": 0.6}}, "structure": {"cell": {"a": 2.598, "b": 10.877, "c": 3.507}, "sites": [["Co", "4c", 0, 0.0943, 0.25], ["Be", "4c", 0, 0.4283, 0.25], ["Be", "4c", 0, 0.7605, 0.25]], "relaxed_in": "r²SCAN", "starting_structure": "a calculated one from the Alexandria database"}, "ground_state": {"method": "r²SCAN", "program": "our DFT code", "energy_above_hull_meV_per_atom": 2, "magnetic_order": "none"}, "notes_on_the_results": {"notes": ["Within 1.5 eV of the Fermi level the density of states, per eV and atom and averaged over about 0.1 eV, is highest (1.52) at −1.20 eV. It stays above half of that from −1.43 to −0.33 eV. Within 1.5 eV of the Fermi level it is lowest (0.17) at +0.70 eV."]}, "run_times": {"this_property": ["Our DFT code, r²SCAN single point with density of states (6 atoms, 1,960 k-points, 12,844-point k-mesh for the density of states): 22 s on 16 vCPUs (Intel Xeon)."]}}